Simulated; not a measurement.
{"formula": "Zr2Ni", "space_group": "I4/mcm", "property": "relaxed structure and ground state", "method": {"name": "PBE0", "program": "dft", "in_general": "The crystal is relaxed with density functional theory in a plane-wave PAW code, using PBE0, a hybrid functional with a quarter of exact exchange, with spin. DFT starts from a learned potential's guess (PET-MAD or PET-OMat) where that lies near the starting structure, and from the starting structure too where the guess goes far. A few collinear magnetic orders are tried wherever a moment survives, and the relaxation keeps the starting symmetry unless such an order lowers it. All this is at 0 K, for perfectly ordered crystals, without zero-point energy, spin–orbit coupling, a Hubbard U or long-range dispersion forces. Here r²SCAN relaxes each crystal first and searches its magnetic orders. PBE0 then relaxes it again on a coarser k-mesh, and its energy is corrected to the usual mesh by the change that r²SCAN shows between the two. In HSE06, where we tested it, that leaves an error of about 2 meV per atom in an insulator, and up to 20 in a metal. Where both functionals give a crystal no moments and a gap of over 0.15 eV, and r²SCAN shows that the coarser mesh displaces its structure, that is corrected in the same way.", "caveats": ["Elemental Ni's magnetic order and energy are in doubt, since its d orbitals have several states. In our tests in HSE06, a ferromagnet of lower symmetry lay 0.05 eV per atom below the cubic one that was compared."]}, "notes": ["PBE0 began from r²SCAN's result, and ran on a coarser k-mesh. Its energy is corrected to the usual mesh by the change that r²SCAN shows between the two, which in a metal leaves it uncertain by 5 to 20 meV per atom.", "Elemental Ni's magnetic order and energy are in doubt, since its d orbitals have several states. In our tests in HSE06, a ferromagnet of lower symmetry lay 0.05 eV per atom below the cubic one that was compared."], "structure": {"cell": {"a": 6.433, "c": 5.293}, "sites": [["Zr", "8h", 0.1642, 0.6642, 0], ["Ni", "4a", 0, 0, 0.25]], "relaxed_in": "PBE0", "starting_structure": "a measured one from the Crystallography Open Database", "before_relaxation": {"space_group": "I4/mcm", "cell": {"a": 6.487, "c": 5.266}, "sites": [["Zr", "8h", 0.1641, 0.6641, 0], ["Ni", "4a", 0, 0, 0.25]]}}, "values": {"volume_Å3_per_atom": 18.25, "density_g_per_cm3": 7.31, "formation_energy_eV_per_atom": -0.26, "band_gap_eV": 0.0, "magnetic_order": "none"}, "measured": ["Measured at an unlisted temperature: a = 6.487 Å and c = 5.266 Å (Zeitschrift für Physikalische Chemie (Frankfurt Am Main) 163, 219, 1989; COD 1539772). The relaxed volume is 1.1% smaller. In the measured cell, the relaxed fractional coordinates put every atom within 0.01 Å of its measured place."], "notes_on_the_results": {"notes": ["Relaxed Zr₂Ni: space group I4/mcm, 6 atoms in the primitive cell, 18.25 Å³ per atom, 7.31 g/cm³", "Neighbours: Zr has 4 Ni at 2.74 Å and 11 Zr at 2.99 to 3.40 Å. Ni has 2 Ni at 2.65 Å and 8 Zr at 2.74 Å.", "Formation energy: −0.260 eV per atom, from hcp Zr (space group P6_3/mmc) and fcc Ni (space group Fm-3m, antiferromagnetic in the lowest state that our search found in PBE0, unlike the real metal).", "Magnetism: no moments. No lower state with moments came from a search in r²SCAN, or from a start with high spins in PBE0.", "r²SCAN had relaxed the crystal to 18.31 Å³ per atom.", "Band gap (PBE0): none, so it is a metal."]}, "run_times": {"this_calculation": ["r²SCAN single point, 19 runs: from 6 s (6 atoms, 320 k-points, light settings) to 3.2 min (6 atoms, 7×7×7 k-mesh, spin-polarised, light settings) on 4 vCPUs, summing to 23 min.", "r²SCAN relaxation (6 atoms, 7×7×7 k-mesh, 6 steps): 63 s on 4 vCPUs (Intel Xeon).", "PBE0 single point, 3 runs (6 atoms, 5×5×5 k-mesh): from 35 s to 83 s (spin-polarised) on 16 vCPUs (AMD EPYC), summing to 3.3 min.", "PBE0 relaxation (6 atoms, 5×5×5 k-mesh, 5 steps): 3.6 min on 16 vCPUs (AMD EPYC).", "Together these used 3.5 vCPU-hours."]}}